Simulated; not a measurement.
{"formula": "Sr2MnRh4As3", "space_group": "P-4m2", "property": "orbital make-up of the electronic states", "method": {"name": "r²SCAN, with Löwdin's projections of the states", "program": "our DFT code", "known_error": "In our tests on 61 crystals, our DFT code and VASP agreed within 0.05 eV on a centre and 1 point on a share nine times in ten, but another choice of orbitals often changes a share by 10 to 60% of itself, and typically moves a centre by 0.1 eV, or by 0.3 for an early metal's d and 0.7 for a metal's p."}, "notes": ["Our DFT code projects the states on free atoms' orbitals, made orthogonal by Löwdin's method, and our own script averages over energy, so counts and shares are approximate.", "A shell's centre is the mean energy of the middle 80% of its filled states, over all its element's atoms, and its marks are the means around their 10% and 90% points. Its count includes its share of the bonds, so a formally empty shell has one too.", "Energies are from the Fermi level, and states are counted down to −12 eV, or −17 for As 4s and As 4p. A shell may have gaps between its marks, so its centre is a mean and needn't be a level. Weight in a distant band can pull a mark far out, and the centre too.", "Densities of states are of both spins, and are converged to about 5%, except beside narrow peaks and in dips. Those at the Fermi level are averaged over about 0.1 eV, so beside a steep edge they take in its tail.", "The rest of the states lies in shells that aren't named, such as most elements' outer s, or in no orbital, as between the atoms. Most metals' empty p shells aren't projected on, so their neighbours' counts and shares take in part of that weight.", "The empty d shell of Sr is projected on for the shares, and not for the counts.", "The d shell of Sr is wide enough to take in part of the neighbours' states, so its weight at the Fermi level can be too high.", "The remaining notes are on the crystal's structure and ground state.", "r²SCAN can give a metal moments that are too large, or that the real one lacks, and can choose the wrong order."], "structure": {"cell": {"a": 4.23, "c": 10.33}, "sites": [["Sr", "2g", 0, 0.5, 0.2489], ["Mn", "1a", 0, 0, 0], ["Rh", "1c", 0.5, 0.5, 0.5], ["Rh", "1d", 0, 0, 0.5], ["Rh", "2g", 0, 0.5, 0.8715], ["As", "1b", 0.5, 0.5, 0], ["As", "2g", 0, 0.5, 0.6333]], "relaxed_in": "r²SCAN", "starting_structure": "a calculated one from the Alexandria database"}, "values": {"filled_shells": {"Mn 3d": {"electrons_per_atom": 5.6, "centre_eV": -2.96, "lower_mark_eV": -4.4, "upper_mark_eV": -1.2}, "Rh 4d": {"electrons_per_atom": 8.5, "centre_eV": -2.72, "lower_mark_eV": -4.9, "upper_mark_eV": -1.1}, "As 4s": {"electrons_per_atom": 1.6, "centre_eV": -11.86, "lower_mark_eV": -12.2, "upper_mark_eV": -7.5}, "As 4p": {"electrons_per_atom": 3.8, "centre_eV": -4.13, "lower_mark_eV": -5.7, "upper_mark_eV": -0.8}}, "states_at_the_fermi_level_per_eV_per_atom": 0.47, "mean_states_per_eV_per_atom_in_ranges_from_the_fermi_level": {"−1.5 to 0 eV": 0.62, "−0.3 to 0 eV": 0.62, "0 to 0.3 eV": 0.31, "0 to 1.5 eV": 0.48}, "shares_at_the_fermi_level_percent": {"Rh 4d": 45, "As 4p": 29, "Sr 4d": 15, "Mn 3d": 4, "As 4s": 1, "the rest": 7}, "states_at_the_fermi_level_per_eV_per_atom_of_its_element": {"Sr 4d": 0.34, "Mn 3d": 0.19, "Rh 4d": 0.53, "As 4s": 0.022, "As 4p": 0.45}}, "ground_state": {"method": "r²SCAN", "program": "our DFT code", "energy_above_hull_meV_per_atom": 24, "magnetic_order": "antiferromagnetic"}, "notes_on_the_results": {"notes": ["Within 1.5 eV of the Fermi level the density of states, per eV and atom and averaged over about 0.1 eV, is highest (0.95) at −1.35 eV. Within 1.5 eV of the Fermi level it is lowest (0.29) at +0.15 eV."]}, "run_times": {"this_property": ["Our DFT code, r²SCAN single point with density of states, 2 runs (20 atoms, 6×6×6 k-mesh, 12×12×12 k-mesh for the density of states, spin-polarised): 4.6 to 4.9 min each on 16 vCPUs (AMD EPYC).", "Of these, the runs added for the analysis of the shells (methods run: r²SCAN) used 78 vCPU-minutes.", "Of these, the runs added for the analysis of the Fermi level (methods run: r²SCAN) used 73 vCPU-minutes.", "A calculation may also rest on runs that weren't added for it."]}}